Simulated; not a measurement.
{"series": "Core levels after adsorption of TiCl4 on monoclinic HfO₂(-111)", "what_changes": "how the surface is ended", "about": "These values are gathered from the members' own records, and the series may have further members that aren't given here. A pair of members is compared in the methods that have both. The methods disagree on it if two put it in opposite orders, each by more than any stated margin, and it's otherwise too close to tell if one is within that margin. Signs are counted likewise. A percentage is null where the mean size is within the margin. Agreement between methods doesn't show that they're right.", "quantities": [{"quantity": "Ti 2p3/2 binding energy from the clean face's vacuum level, in eV", "methods_and_checks": ["Plane-wave PAW DFT in VASP 6.6.1, as the difference of total energies with and without a core hole, corrected on a surface for the hole's periodic images. Each functional takes the same structure, which r²SCAN+rVV10 in our DFT code relaxed, mostly from a learned potential's proposal. Each element's binding energies are tied to one measured line, so the functionals' agreement on their size shows little, and it's their changes between members that test them. The runs have a frozen core, and on our test molecules r²SCAN's 2p shifts of Al, Si, P and S were on average 6 to 7% larger than all-electron PySCF's, by up to 0.6 eV, and some metals' were off by as large a share or more. A small shift whose initial- and final-state parts nearly cancel can be off by a larger one. A member with unlike atoms of an element gives the sort that its note names. Unless the quantity names an element, that atom can be of another element from one member to the next, as the one that binds comes first. Outside metals each face has its own zero, its vacuum level, so a change of binding energy between faces includes that of their potentials, and spectra wouldn't show it as it stands. Members can differ in their site and coverage, and their own records have the known errors."], "members": [{"member": "bare monoclinic HfO₂(-111)", "note": "2p3/2 of Ti in TiCl4, bonded to 4 Cl, and to O of the surface; its own record has a doubt; its sort is unchecked against measurements. Its energy was slow to settle, probably as electrons drifted into a level that the hole pulls down, so every functional's value may include some or all of that transfer. Its values, but for PBEsol's, are from a second start, which stops sooner, with less transfer of electrons, and where a transfer is real the first may be the better.", "HSE06": 463.59, "PBEsol": 462.98}, {"member": "fluorinated monoclinic HfO₂(-111), with 18.3 F per nm²", "note": "2p3/2 of Ti in TiCl4, bonded to 4 Cl, and to 2 F of the surface; its own record has a doubt; its sort is unchecked against measurements", "r²SCAN": 464.81, "HSE06": 464.9, "PBEsol": 464.34}, {"member": "hydroxylated monoclinic HfO₂(-111), with 2.3 terminal OH and 2.3 bridging OH per nm²", "note": "2p3/2 of Ti in TiCl4, bonded to 4 Cl, and to O of the surface; its own record has a doubt; its sort is unchecked against measurements. Its energy was slow to settle, probably as electrons drifted into a level that the hole pulls down, so every functional's value may include some or all of that transfer.", "r²SCAN": 463.06, "HSE06": 463.24, "PBEsol": 462.61}]}, {"quantity": "shift from free TiCl4's Ti bonded to 4 Cl, in eV", "methods_and_checks": ["Plane-wave PAW DFT in VASP 6.6.1, as the difference of total energies with and without a core hole, corrected on a surface for the hole's periodic images. Each functional takes the same structure, which r²SCAN+rVV10 in our DFT code relaxed, mostly from a learned potential's proposal. Each element's binding energies are tied to one measured line, so the functionals' agreement on their size shows little, and it's their changes between members that test them. The runs have a frozen core, and on our test molecules r²SCAN's 2p shifts of Al, Si, P and S were on average 6 to 7% larger than all-electron PySCF's, by up to 0.6 eV, and some metals' were off by as large a share or more. A small shift whose initial- and final-state parts nearly cancel can be off by a larger one. A member with unlike atoms of an element gives the sort that its note names. Unless the quantity names an element, that atom can be of another element from one member to the next, as the one that binds comes first. Outside metals each face has its own zero, its vacuum level, so a change of binding energy between faces includes that of their potentials, and spectra wouldn't show it as it stands. Members can differ in their site and coverage, and their own records have the known errors."], "members": [{"member": "bare monoclinic HfO₂(-111)", "note": "2p3/2 of Ti in TiCl4, bonded to 4 Cl, and to O of the surface; counted from free TiCl4's Ti bonded to 4 Cl; its own record has a doubt; its sort is unchecked against measurements. Its energy was slow to settle, probably as electrons drifted into a level that the hole pulls down, so every functional's value may include some or all of that transfer. Its values, but for PBEsol's, are from a second start, which stops sooner, with less transfer of electrons, and where a transfer is real the first may be the better.", "HSE06": -1.37, "PBEsol": -1.57}, {"member": "fluorinated monoclinic HfO₂(-111), with 18.3 F per nm²", "note": "2p3/2 of Ti in TiCl4, bonded to 4 Cl, and to 2 F of the surface; counted from free TiCl4's Ti bonded to 4 Cl; its own record has a doubt; its sort is unchecked against measurements", "r²SCAN": -0.15, "HSE06": -0.06, "PBEsol": -0.21}, {"member": "hydroxylated monoclinic HfO₂(-111), with 2.3 terminal OH and 2.3 bridging OH per nm²", "note": "2p3/2 of Ti in TiCl4, bonded to 4 Cl, and to O of the surface; counted from free TiCl4's Ti bonded to 4 Cl; its own record has a doubt; its sort is unchecked against measurements. Its energy was slow to settle, probably as electrons drifted into a level that the hole pulls down, so every functional's value may include some or all of that transfer.", "r²SCAN": -1.9, "HSE06": -1.72, "PBEsol": -1.94}]}, {"quantity": "Cl 2p3/2 binding energy from the clean face's vacuum level, in eV", "methods_and_checks": ["Plane-wave PAW DFT in VASP 6.6.1, as the difference of total energies with and without a core hole, corrected on a surface for the hole's periodic images. Each functional takes the same structure, which r²SCAN+rVV10 in our DFT code relaxed, mostly from a learned potential's proposal. Each element's binding energies are tied to one measured line, so the functionals' agreement on their size shows little, and it's their changes between members that test them. The runs have a frozen core, and on our test molecules r²SCAN's 2p shifts of Al, Si, P and S were on average 6 to 7% larger than all-electron PySCF's, by up to 0.6 eV, and some metals' were off by as large a share or more. A small shift whose initial- and final-state parts nearly cancel can be off by a larger one. A member with unlike atoms of an element gives the sort that its note names. Unless the quantity names an element, that atom can be of another element from one member to the next, as the one that binds comes first. Outside metals each face has its own zero, its vacuum level, so a change of binding energy between faces includes that of their potentials, and spectra wouldn't show it as it stands. Members can differ in their site and coverage, and their own records have the known errors."], "members": [{"member": "bare monoclinic HfO₂(-111)", "note": "2p3/2 of Cl in TiCl4, bonded to Ti, and to Hf of the surface; its sort is unchecked against measurements", "r²SCAN": 204.25, "HSE06": 204.31, "PBEsol": 204.25}, {"member": "fluorinated monoclinic HfO₂(-111), with 18.3 F per nm²", "note": "2p3/2 of Cl in TiCl4, bonded to Ti, and to Hf of the surface; its own record has a doubt; its sort is unchecked against measurements", "r²SCAN": 205.38, "HSE06": 205.46, "PBEsol": 205.31}, {"member": "hydroxylated monoclinic HfO₂(-111), with 2.3 terminal OH and 2.3 bridging OH per nm²", "note": "2p3/2 of Cl in TiCl4, bonded to Ti, and to Hf of the surface; its sort is unchecked against measurements", "r²SCAN": 203.88, "HSE06": 203.93, "PBEsol": 203.88}], "agreement": {"margin": 0.1, "all methods": {"on_each_member's_sign": {"agree": 3, "disagree": 0}, "on_each_pair's_order": {"agree": 3, "disagree": 0}}, "HSE06 against r²SCAN": {"on_each_member's_sign": {"agree": 3, "disagree": 0}, "on_each_pair's_order": {"agree": 3, "disagree": 0}, "mean_difference": 0.0633, "mean_absolute_difference_as_percent_of_the_mean_size": 0.0, "mean_absolute_difference_in_changes_between_members_as_percent_of_their_mean_size": 2.0}, "PBEsol against r²SCAN": {"on_each_member's_sign": {"agree": 3, "disagree": 0}, "on_each_pair's_order": {"agree": 3, "disagree": 0}, "mean_difference": -0.0233, "mean_absolute_difference_as_percent_of_the_mean_size": 0.0, "mean_absolute_difference_in_changes_between_members_as_percent_of_their_mean_size": 4.7}}}, {"quantity": "shift from free TiCl4's Cl bonded to Ti, in eV", "methods_and_checks": ["Plane-wave PAW DFT in VASP 6.6.1, as the difference of total energies with and without a core hole, corrected on a surface for the hole's periodic images. Each functional takes the same structure, which r²SCAN+rVV10 in our DFT code relaxed, mostly from a learned potential's proposal. Each element's binding energies are tied to one measured line, so the functionals' agreement on their size shows little, and it's their changes between members that test them. The runs have a frozen core, and on our test molecules r²SCAN's 2p shifts of Al, Si, P and S were on average 6 to 7% larger than all-electron PySCF's, by up to 0.6 eV, and some metals' were off by as large a share or more. A small shift whose initial- and final-state parts nearly cancel can be off by a larger one. A member with unlike atoms of an element gives the sort that its note names. Unless the quantity names an element, that atom can be of another element from one member to the next, as the one that binds comes first. Outside metals each face has its own zero, its vacuum level, so a change of binding energy between faces includes that of their potentials, and spectra wouldn't show it as it stands. Members can differ in their site and coverage, and their own records have the known errors."], "members": [{"member": "bare monoclinic HfO₂(-111)", "note": "2p3/2 of Cl in TiCl4, bonded to Ti, and to Hf of the surface; counted from free TiCl4's Cl bonded to Ti; its sort is unchecked against measurements", "r²SCAN": -1.78, "HSE06": -1.75, "PBEsol": -1.77}, {"member": "fluorinated monoclinic HfO₂(-111), with 18.3 F per nm²", "note": "2p3/2 of Cl in TiCl4, bonded to Ti, and to Hf of the surface; counted from free TiCl4's Cl bonded to Ti; its own record has a doubt; its sort is unchecked against measurements", "r²SCAN": -0.65, "HSE06": -0.61, "PBEsol": -0.72}, {"member": "hydroxylated monoclinic HfO₂(-111), with 2.3 terminal OH and 2.3 bridging OH per nm²", "note": "2p3/2 of Cl in TiCl4, bonded to Ti, and to Hf of the surface; counted from free TiCl4's Cl bonded to Ti; its sort is unchecked against measurements", "r²SCAN": -2.15, "HSE06": -2.14, "PBEsol": -2.15}], "agreement": {"margin": 0.1, "all methods": {"on_each_member's_sign": {"agree": 3, "disagree": 0}, "on_each_pair's_order": {"agree": 3, "disagree": 0}}, "HSE06 against r²SCAN": {"on_each_member's_sign": {"agree": 3, "disagree": 0}, "on_each_pair's_order": {"agree": 3, "disagree": 0}, "mean_difference": 0.0267, "mean_absolute_difference_as_percent_of_the_mean_size": 1.7, "mean_absolute_difference_in_changes_between_members_as_percent_of_their_mean_size": 2.0}, "PBEsol against r²SCAN": {"on_each_member's_sign": {"agree": 3, "disagree": 0}, "on_each_pair's_order": {"agree": 3, "disagree": 0}, "mean_difference": -0.02, "mean_absolute_difference_as_percent_of_the_mean_size": 1.7, "mean_absolute_difference_in_changes_between_members_as_percent_of_their_mean_size": 5.3}}}, {"quantity": "shift from the substrate's own line, of a surface atom that the species has changed, in eV", "methods_and_checks": ["Plane-wave PAW DFT in VASP 6.6.1, as the difference of total energies with and without a core hole, corrected on a surface for the hole's periodic images. Each functional takes the same structure, which r²SCAN+rVV10 in our DFT code relaxed, mostly from a learned potential's proposal. Each element's binding energies are tied to one measured line, so the functionals' agreement on their size shows little, and it's their changes between members that test them. The runs have a frozen core, and on our test molecules r²SCAN's 2p shifts of Al, Si, P and S were on average 6 to 7% larger than all-electron PySCF's, by up to 0.6 eV, and some metals' were off by as large a share or more. A small shift whose initial- and final-state parts nearly cancel can be off by a larger one. A member with unlike atoms of an element gives the sort that its note names. Unless the quantity names an element, that atom can be of another element from one member to the next, as the one that binds comes first. Outside metals each face has its own zero, its vacuum level, so a change of binding energy between faces includes that of their potentials, and spectra wouldn't show it as it stands. Members can differ in their site and coverage, and their own records have the known errors."], "members": [{"member": "bare monoclinic HfO₂(-111)", "note": "4f7/2 of surface Hf bonded to 6 O, and to Cl of the species; its sort is unchecked against measurements", "r²SCAN": 0.14, "HSE06": 0.16, "PBEsol": 0.12}, {"member": "fluorinated monoclinic HfO₂(-111), with 18.3 F per nm²", "note": "4f7/2 of surface Hf bonded to 3 O and 3 F, and to Cl of the species; its own record has a doubt; its sort is unchecked against measurements", "r²SCAN": 0.79, "HSE06": 0.83, "PBEsol": 0.74}, {"member": "hydroxylated monoclinic HfO₂(-111), with 2.3 terminal OH and 2.3 bridging OH per nm²", "note": "4f7/2 of surface Hf bonded to 6 O, and to Cl of the species; its sort is unchecked against measurements", "r²SCAN": 0.01, "HSE06": 0.03, "PBEsol": 0.0}], "agreement": {"margin": 0.1, "all methods": {"on_each_member's_sign": {"agree": 2, "disagree": 0, "too_close_to_tell": 1}, "on_each_pair's_order": {"agree": 3, "disagree": 0}}, "HSE06 against r²SCAN": {"on_each_member's_sign": {"agree": 2, "disagree": 0, "too_close_to_tell": 1}, "on_each_pair's_order": {"agree": 3, "disagree": 0}, "mean_difference": 0.0267, "mean_absolute_difference_as_percent_of_the_mean_size": 8.5, "mean_absolute_difference_in_changes_between_members_as_percent_of_their_mean_size": 2.6}, "PBEsol against r²SCAN": {"on_each_member's_sign": {"agree": 2, "disagree": 0, "too_close_to_tell": 1}, "on_each_pair's_order": {"agree": 3, "disagree": 0}, "mean_difference": -0.0267, "mean_absolute_difference_as_percent_of_the_mean_size": 8.5, "mean_absolute_difference_in_changes_between_members_as_percent_of_their_mean_size": 5.1}}}]}